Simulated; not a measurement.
{"material": "amorphous SiO₂/largely crystalline HfO₂ with an oxide layer of 75% Na and 25% Sn", "family": "dipole layers between amorphous silica and largely crystalline hafnia", "design": {"dopant": "Sn", "codopant": "Na", "share": 75}, "added_cations_1e14_per_cm2": {"Na": 5.44, "Sn": 1.81}, "method": "Learned potentials made this structure. NEP89 quenched the two films, and PET-MAD relaxed them, and then, with every mass set to 25 u, melted the middle of the stack at 5000 K, held it at 3200 K for 4.5 ps, cooled it to 1400 K in 9 ps and then to 100 K, and relaxed it. r²SCAN at 500 eV (PAW, Γ point, dipole correction) then relaxed it for up to 12 steps, towards 0.12 eV/Å. Atoms tagged 0 stayed where the potentials put them, and those tagged 2 moved as one body. The undoped stacks' and crystalline oxides' values were calculated beforehand in the DFT code, with the same PAW files. A threshold shift is the vacuum step of a blank, which is the same stack with a layer of HfO₂, less this stack's.", "check_against_measurements": "This method missed its check: for six elements, differences between mean shifts were 0.32 V off, where 0.25 was allowed and predicting no change gives 0.44. That supports a large change's direction, and not its size. The other quantities are unchecked. No measured shift was compared for Na. No measured shift was compared for Sn.", "limits": "There is no silicon channel, gate metal or fixed charge, and the layer was put at the interface by hand. The potentials have no explicit long-range electrostatics. PET-MAD's energies favour large dipoles more than r²SCAN's do, so it probably exaggerates differences between layers. The slab's free faces can set its gap. The melt's height is fixed by an assumed volume for each oxide, which the added thickness mostly repeats.", "note": "This is one small glass. Its step scatters from glass to glass by 0.6 to 1.2 V, depending on the layer, so only the mean of many is a prediction. A state's shares are as the DFT code divides it among the atoms, and another division would give other shares.", "zero_of_the_shifts": "The blank only adds HfO₂ to HfO₂, which should shift nothing, yet its vacuum step lies 0.26 ± 0.05 V from that of the stack with no layer, for an unknown cause. So the zero of these shifts is unsure by about that much, and those from the blank were mostly more negative than the measured ones.", "threshold_shift_of_all_cells_V": {"mean": -1.238, "standard_error": 0.077, "cells": 121, "mean_from_the_stack_with_no_layer": -0.966}, "r2SCAN": {"vacuum_step_hafnia_less_silica_eV": -0.232, "slab_gap_eV": 3.346, "highest_filled_state_shares": {"O": 0.95, "Si": 0.0, "Hf": 0.05, "Na": 0.01, "Sn": 0.0}, "lowest_empty_state_shares": {"O": 0.56, "Si": 0.06, "Hf": 0.03, "Na": 0.05, "Sn": 0.29}, "threshold_shift_V": -1.12, "largest_force_left_eV_per_angstrom": 0.059, "dopants": {"Na": {"effective_coordination_number": 4.38, "oxygen_bond_angstrom": 2.364, "share_of_its_oxygens_on_Si": 0.54, "share_of_its_oxygens_on_Hf": 0.54}, "Sn": {"effective_coordination_number": 5.37, "oxygen_bond_angstrom": 2.038, "share_of_its_oxygens_on_Si": 0.7, "share_of_its_oxygens_on_Hf": 0.4}}, "Si_O_Si_bridges": 43, "oxygens_on_one_Si": 10, "O_O_bonds": 0}, "structure_from_the_learned_potentials": {"cell_angstrom": [10.5, 10.5, 28.0], "elements": "O O O O Si O O Si O Si O Si O O O O O Si Si O O Si Si Si O Si O O O Si O O O Si Si O O O Si O Si O O Si O Si O O Si O O O O O Si O O O O O O Si O Si Si O O O Si O O Si O O Hf O O O O O Hf O Hf Hf O O O Hf Hf O Hf Hf O O Hf Hf O O O O O O O O O Hf O O Hf Hf O O O O O O O Hf O O O Hf Hf Hf O Hf Hf O O O Hf O O O Hf O O O Hf O Hf O Hf O Na Na Sn Sn O Na O Na O Na O O Na O O", "tags": "111010101100111010101010011111110101000001110000000000011001110011110001112212122212112122222111111122121221212212112121112111222212211221112122111111111111111", "positions_angstrom": [[2.0, 3.514, 11.778], [7.7, 8.165, 9.913], [10.14, 2.142, 12.185], [5.884, 2.443, 5.662], [1.196, 2.32, 12.706], [0.564, 1.267, 5.577], [8.443, 1.852, 10.036], [8.22, 1.629, 8.462], [8.84, 5.91, 9.224], [3.19, 3.608, 10.662], [4.979, 0.571, 7.428], [3.121, 4.092, 7.845], [6.845, 9.816, 11.816], [1.909, 9.766, 10.344], [2.753, 9.047, 13.045], [8.508, 2.124, 5.423], [9.2, 8.48, 12.04], [9.2, 8.319, 6.04], [1.645, 8.427, 9.312], [8.0, 7.351, 5.434], [5.796, 1.018, 9.998], [5.835, 0.018, 8.681], [7.607, 8.396, 11.534], [1.862, 1.843, 8.94], [3.276, 1.653, 5.794], [4.498, 7.608, 9.271], [9.837, 3.94, 10.307], [3.159, 4.68, 9.383], [9.466, 6.037, 11.734], [10.387, 7.393, 11.555], [7.3, 4.64, 11.038], [0.336, 7.739, 10.017], [7.012, 6.582, 7.71], [8.782, 5.11, 10.606], [3.934, 6.487, 6.332], [2.983, 7.678, 9.827], [9.583, 1.3, 7.659], [5.411, 6.386, 5.638], [4.66, 1.943, 6.612], [0.157, 7.94, 5.39], [6.974, 6.236, 6.109], [4.256, 10.388, 11.625], [3.126, 2.12, 9.924], [9.867, 2.38, 10.632], [1.915, 0.639, 7.848], [9.534, 1.0, 6.056], [1.792, 3.168, 7.977], [2.84, 7.321, 5.473], [8.152, 7.243, 8.671], [7.395, 0.229, 8.274], [2.162, 9.77, 5.587], [4.149, 7.168, 7.774], [7.429, 4.682, 5.791], [3.195, 5.057, 6.557], [1.643, 8.293, 5.97], [5.996, 1.687, 12.617], [6.064, 4.256, 13.737], [9.048, 9.944, 5.788], [7.467, 2.858, 7.704], [6.886, 7.202, 12.38], [4.608, 3.894, 11.35], [5.729, 0.497, 11.56], [4.41, 3.12, 7.701], [1.981, 0.748, 6.202], [6.015, 2.581, 14.033], [0.548, 1.677, 9.822], [5.264, 9.068, 9.094], [1.954, 0.925, 12.392], [7.337, 3.072, 6.096], [9.196, 7.953, 7.642], [1.437, 8.235, 7.567], [2.669, 10.098, 11.814], [7.728, 0.693, 18.658], [0.576, 8.572, 18.924], [2.37, 0.608, 22.182], [0.618, 7.006, 22.606], [7.126, 6.635, 15.385], [2.374, 9.855, 20.598], [7.547, 3.335, 18.844], [5.871, 9.862, 20.594], [9.369, 0.609, 22.18], [5.871, 7.335, 20.795], [9.4, 9.978, 18.372], [5.87, 0.612, 22.178], [0.327, 5.597, 17.649], [2.336, 8.932, 16.934], [5.87, 2.085, 20.788], [7.856, 1.876, 16.842], [7.621, 8.449, 21.078], [7.621, 4.566, 22.551], [5.87, 5.861, 22.183], [0.622, 3.194, 21.08], [4.122, 4.566, 22.554], [0.664, 3.464, 18.997], [7.455, 7.514, 17.276], [2.245, 4.614, 18.38], [9.072, 0.391, 16.541], [5.482, 6.38, 17.487], [1.268, 6.86, 15.255], [2.596, 1.073, 16.751], [0.62, 4.564, 22.551], [9.371, 7.33, 20.785], [2.74, 3.891, 16.628], [7.624, 7.009, 22.605], [4.15, 5.934, 13.279], [7.621, 3.198, 21.077], [2.37, 7.327, 20.792], [5.886, 1.21, 16.971], [4.119, 8.447, 21.082], [9.402, 4.378, 18.416], [7.621, 9.816, 22.553], [0.619, 9.814, 22.548], [4.104, 7.212, 15.339], [2.37, 2.077, 20.79], [4.125, 0.943, 18.72], [4.169, 3.7, 18.821], [4.118, 7.007, 22.61], [5.495, 5.635, 15.29], [9.372, 2.08, 20.79], [5.74, 4.023, 16.566], [7.284, 2.058, 14.866], [4.031, 7.84, 17.288], [4.12, 3.198, 21.08], [5.865, 10.333, 18.536], [7.575, 8.652, 18.947], [2.335, 10.408, 18.417], [2.37, 5.858, 22.183], [5.87, 4.613, 20.596], [4.12, 1.757, 22.606], [4.122, 9.816, 22.555], [4.091, 2.285, 16.904], [7.619, 1.759, 22.603], [9.368, 9.858, 20.595], [1.104, 7.076, 12.509], [6.036, 4.656, 18.462], [9.371, 4.607, 20.594], [0.62, 1.756, 22.609], [2.661, 6.538, 18.006], [0.828, 7.491, 17.176], [4.174, 8.867, 18.988], [9.37, 5.86, 22.177], [9.277, 3.332, 16.76], [0.621, 8.444, 21.077], [2.373, 4.606, 20.599], [0.59, 4.469, 15.516], [8.747, 6.792, 13.895], [5.67, 5.571, 11.883], [2.613, 7.269, 13.842], [0.507, 0.635, 18.497], [0.545, 1.536, 16.021], [9.358, 8.165, 16.94], [5.955, 10.309, 15.047], [5.88, 8.949, 16.94], [6.037, 3.359, 9.604], [4.614, 2.271, 14.81], [5.308, 6.596, 10.191], [3.219, 3.771, 13.889], [1.215, 2.819, 14.192], [7.864, 5.811, 18.26]]}, "structure_after_r2SCAN": {"cell_angstrom": [10.5, 10.5, 28.0], "elements": "O O O O Si O O Si O Si O Si O O O O O Si Si O O Si Si Si O Si O O O Si O O O Si Si O O O Si O Si O O Si O Si O O Si O O O O O Si O O O O O O Si O Si Si O O O Si O O Si O O Hf O O O O O Hf O Hf Hf O O O Hf Hf O Hf Hf O O Hf Hf O O O O O O O O O Hf O O Hf Hf O O O O O O O Hf O O O Hf Hf Hf O Hf Hf O O O Hf O O O Hf O O O Hf O Hf O Hf O Na Na Sn Sn O Na O Na O Na O O Na O O", "tags": "111010101100111010101010011111110101000001110000000000011001110011110001112212122212112122222111111122121221212212112121112111222212211221112122111111111111111", "positions_angstrom": [[1.98, 3.655, 11.69], [7.718, 8.196, 9.888], [10.156, 2.235, 12.17], [5.884, 2.443, 5.662], [1.216, 2.479, 12.652], [0.564, 1.267, 5.577], [8.45, 1.86, 10.033], [8.22, 1.629, 8.462], [8.907, 5.938, 9.177], [3.205, 3.671, 10.626], [4.979, 0.571, 7.428], [3.121, 4.092, 7.845], [6.906, 9.904, 11.762], [2.019, 9.888, 10.241], [2.621, 9.219, 12.937], [8.508, 2.124, 5.423], [9.244, 8.526, 12.005], [9.2, 8.319, 6.04], [1.683, 8.502, 9.287], [8.0, 7.351, 5.434], [5.791, 1.063, 9.952], [5.835, 0.018, 8.681], [7.649, 8.463, 11.506], [1.862, 1.843, 8.94], [3.276, 1.653, 5.794], [4.495, 7.622, 9.261], [9.865, 3.952, 10.231], [3.172, 4.729, 9.346], [9.517, 6.083, 11.67], [10.432, 7.446, 11.499], [7.342, 4.688, 10.948], [0.351, 7.877, 9.98], [7.012, 6.582, 7.71], [8.834, 5.135, 10.556], [3.934, 6.487, 6.332], [2.987, 7.71, 9.83], [9.583, 1.3, 7.659], [5.411, 6.386, 5.638], [4.66, 1.943, 6.612], [0.157, 7.94, 5.39], [6.974, 6.236, 6.109], [4.321, 10.511, 11.686], [3.129, 2.166, 9.912], [9.876, 2.407, 10.611], [1.915, 0.639, 7.848], [9.534, 1.0, 6.056], [1.792, 3.168, 7.977], [2.84, 7.321, 5.473], [8.152, 7.243, 8.671], [7.395, 0.229, 8.274], [2.162, 9.77, 5.587], [4.149, 7.168, 7.774], [7.429, 4.682, 5.791], [3.195, 5.057, 6.557], [1.643, 8.293, 5.97], [6.126, 1.843, 12.507], [6.214, 4.514, 13.569], [9.048, 9.944, 5.788], [7.467, 2.858, 7.704], [6.906, 7.274, 12.315], [4.62, 3.953, 11.317], [5.8, 0.602, 11.529], [4.41, 3.12, 7.701], [1.981, 0.748, 6.202], [6.159, 2.848, 13.862], [0.543, 1.673, 9.808], [5.257, 9.081, 9.095], [1.998, 1.106, 12.296], [7.337, 3.072, 6.096], [9.196, 7.953, 7.642], [1.437, 8.235, 7.567], [2.707, 10.273, 11.737], [7.9, 1.113, 18.453], [0.753, 9.001, 18.692], [2.54, 1.056, 21.948], [0.788, 7.455, 22.372], [7.256, 6.958, 15.207], [2.544, 10.303, 20.364], [7.718, 3.753, 18.624], [6.041, 10.31, 20.36], [9.54, 1.057, 21.946], [6.041, 7.783, 20.561], [9.56, 10.386, 18.146], [6.04, 1.06, 21.945], [0.485, 6.012, 17.461], [2.493, 9.329, 16.683], [6.04, 2.533, 20.555], [8.018, 2.277, 16.641], [7.792, 8.897, 20.844], [7.791, 5.014, 22.317], [6.04, 6.309, 21.949], [0.792, 3.642, 20.846], [4.292, 5.014, 22.321], [0.836, 3.882, 18.759], [7.608, 7.917, 17.04], [2.413, 5.038, 18.152], [9.22, 0.785, 16.334], [5.612, 6.764, 17.264], [1.368, 7.129, 15.097], [2.778, 1.474, 16.553], [0.791, 5.012, 22.317], [9.541, 7.778, 20.551], [2.937, 4.312, 16.396], [7.794, 7.457, 22.371], [4.204, 6.074, 13.18], [7.792, 3.647, 20.843], [2.541, 7.775, 20.558], [6.055, 1.599, 16.775], [4.29, 8.895, 20.848], [9.568, 4.789, 18.2], [7.791, 10.265, 22.319], [0.789, 10.262, 22.315], [4.243, 7.57, 15.105], [2.541, 2.526, 20.556], [4.297, 1.355, 18.528], [4.331, 4.114, 18.604], [4.289, 7.455, 22.376], [5.617, 5.975, 15.113], [9.542, 2.528, 20.557], [5.922, 4.379, 16.375], [7.459, 2.393, 14.666], [4.185, 8.248, 17.045], [4.29, 3.646, 20.846], [6.041, 10.725, 18.311], [7.719, 9.076, 18.706], [2.5, 10.795, 18.194], [2.54, 6.306, 21.95], [6.04, 5.061, 20.362], [4.29, 2.206, 22.372], [4.292, 10.264, 22.321], [4.27, 2.673, 16.771], [7.79, 2.207, 22.37], [9.538, 10.306, 20.361], [1.181, 7.08, 12.393], [6.213, 5.077, 18.25], [9.542, 5.055, 20.36], [0.791, 2.204, 22.375], [2.817, 6.96, 17.789], [0.983, 7.894, 16.963], [4.334, 9.284, 18.74], [9.54, 6.308, 21.944], [9.434, 3.742, 16.545], [0.792, 8.892, 20.843], [2.543, 5.054, 20.365], [0.73, 4.794, 15.345], [8.951, 6.943, 13.844], [5.731, 5.631, 11.817], [2.706, 7.436, 13.684], [0.674, 1.038, 18.258], [0.689, 1.896, 15.951], [9.509, 8.551, 16.721], [5.95, 10.729, 14.871], [6.032, 9.338, 16.691], [6.046, 3.397, 9.584], [4.772, 2.554, 14.646], [5.333, 6.602, 10.128], [3.265, 3.967, 13.836], [1.27, 3.029, 14.11], [8.021, 6.222, 18.026]]}, "run_times": ["melt and quench of 2 cells with the learned potential PET-MAD, 64 runs (159 atoms): 3,221 to 5,228 s each on 4 vCPUs (AMD EPYC, Intel Xeon).", "r²SCAN relaxation, 124 runs (159 atoms): 97 to 925 s each on 16 vCPUs (AMD EPYC, Intel Xeon).", "HSE06 single point, 4 runs (159 atoms): 355 to 766 s each on 16 vCPUs (AMD EPYC, Intel Xeon)."]}